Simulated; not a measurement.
{"formula": "LaAmBr4", "space_group": "C2/c", "property": "effective masses", "method": {"name": "r²SCAN+rVV10 without spin–orbit coupling or phonons, as the bare bands' conductivity masses, averaged over each edge's carriers at 300 K", "program": "The DFT code and BoltzTraP2 26.3.1", "known_error": "We have no test on magnets or on f bands, whose masses depend strongly on the functional."}, "notes": ["A carrier's mass is the harmonic mean over directions.", "The distance to the next band is the least at one k-point, among the states within 0.1 eV of the edge.", "The moments are held in their order, which a real crystal may have lost at 300 K. Another order, even of nearly the same energy, can halve or double a heavy mass.", "Values are capped at 50 mₑ. A heavier mass is only rough, and the interpolation's noise can make it far too light.", "In reality an actinide's 5f bands are much changed by spin–orbit coupling and by correlation, which are left out, so the figures for any edge that is made of them are only a rough guide.", "The remaining notes are on the crystal's structure and ground state.", "Nearly all the compounds of Am from which the hull is built are copies of like elements' compounds, so a missing competing phase is likelier than usual.", "In our tests against measurement, r²SCAN bound trivalent americium too weakly, by about 0.8 eV for each Am atom, and tetravalent by 0.4. So it can make americium divalent where it really isn't.", "r²SCAN puts the filled 5f levels of americium too high and the empty ones too low, so the real gap may be much wider than r²SCAN's, as it was by 1.5 to 2 eV in our tests of three dioxides.", "The ground state's two gaps alone don't show whether spin–orbit coupling has inverted the bands.", "r²SCAN+rVV10 can choose the wrong magnetic order, or give one to a crystal that really has none."], "caution": "Some of these results are doubtful; see the notes after them.", "structure": {"cell": {"a": 9.518, "b": 13.528, "c": 7.071, "beta": 125.57}, "sites": [["La", "4e", 0, 0.003, 0.25], ["Am", "4e", 0, 0.6341, 0.25], ["Br", "8f", 0.1224, 0.1812, 0.0854], ["Br", "8f", 0.1894, 0.4386, 0.2563]], "relaxed_in": "r²SCAN+rVV10", "starting_structure": "a guess, made by putting other elements into another crystal's structure, with its cell estimated from like compounds, by learned potentials and a fit to DFT's volumes"}, "values": {"electron_mass_mₑ": 1.8, "electron_masses_by_direction_mₑ": {"at 3° from c": 0.73, "at 3° from the normal to the bc plane": 4.9, "along b": 9.4}, "electron_density_of_states_mass_mₑ": 4.9, "effective_density_of_conduction_states_at_300_K_per_cm3": 2.7e+20, "distance_to_the_next_conduction_band_of_its_spin_eV": 0.0, "hole_mass_mₑ": 0.3, "hole_masses_by_direction_mₑ": {"along c": 0.1, "normal to the bc plane": 9.9, "along b": "over 50"}, "hole_density_of_states_mass_mₑ": 2.7, "effective_density_of_valence_states_at_300_K_per_cm3": 1.1e+20, "distance_to_the_next_valence_band_of_its_spin_eV": 0.0}, "ground_state": {"method": "r²SCAN+rVV10", "program": "dft", "energy_above_hull_meV_per_atom": 0, "magnetic_order": "antiferromagnetic"}, "notes_on_the_results": {"notes": ["Holes: 0.10 mₑ along c, 9.93 normal to the bc plane and 58 along b, with a harmonic mean of 0.30. Their density-of-states mass, with all bands and valleys, is 2.67 mₑ. At the edge's own wavevector, the next band of its spin lies 0.04 eV lower. Among the states within 0.1 eV of the edge, that vertical distance falls to zero.", "HSE06 leaves no gap, so the real crystal may be a semimetal without these band edges.", "The magnetic cell is twice as large as the crystal's primitive cell. That folds the bands, so the next band can be the same one, brought from another wavevector."]}, "run_times": {"this_property": ["r²SCAN+rVV10 single point with band energies, 7 runs (24 atoms, 126 k-points, spin-polarised): from 3.8 min (bands at 278 k-points) to 13 min (bands at 269 k-points) on 16 vCPUs, summing to 42 min.", "BoltzTraP2, band interpolation and Boltzmann transport (24 atoms, 30 bands, 656 irreducible k-points): 53 s on 4 vCPUs (AMD EPYC).", "Together these used 11 vCPU-hours."]}}